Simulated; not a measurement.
{"formula": "TeO3", "space_group": "R-3c", "property": "point defect", "of": {"defect": "Te vacancy"}, "method": {"name": "r²SCAN supercell at one k-point, searched from several starting structures in PBEsol, relaxed in VASP, given its energies by single points in our DFT code, corrected for its size, and set against HSE06's band edges", "program": "VASP 6.6.1 for the supercells' structures, with our DFT code for their energies, our DFT code for the band edges and the permittivity, and pydefect 0.10.1 for the correction", "known_error": "This sort of defect wasn't checked systematically, but donors' levels deeper than 0.1 eV were 0.4 eV from measured ones on average, and anion vacancies' 0.6 eV; formation energies were 0.5 eV off for Schottky and Frenkel pairs, nearly all in halides, and a like calculation of neutral oxygen vacancies was 0.8 eV off. All those tests but the oxygen vacancies' had VASP's energies for the supercells, and not our DFT code's. The cells weren't relaxed again in our DFT code, which would usually change the energies only slightly. A capture's relaxation and emission peak are more sensitive to that."}, "notes": ["Charges from +4 to −6 were calculated, in a supercell of 64 atoms whose images lie 9.9 Å apart. There, at one mean-value k-point, away from Γ, VASP relaxed 88 defect structures with PBEsol, and then, with r²SCAN, the best at each charge that the defect held. A relaxation stops, often at its first step in the second functional, once it is predicted to gain under 4 meV more in the first or 8 meV in the second, and that gain is counted. One that runs out of steps may have up to 50 meV left. The size correction (after Kumagai and Oba) uses a static permittivity of 11.6 to 14.7 by axis.", "The remaining notes are on the crystal's structure and ground state.", "The gap in r²SCAN is typically 20 to 30% too narrow, by our tests."], "caution": "Some of these results are doubtful; see the notes after them.", "structure": {"cell": {"a": 4.945, "c": 13.079}, "sites": [["Te", "6b", 0, 0, 0], ["O", "18e", 0.3644, 0, 0.25]], "relaxed_in": "r²SCAN", "starting_structure": "a measured one from the Crystallography Open Database"}, "values": {"host_band_gap_eV": 2.93, "stable_charges": null, "transition_levels": [{"charges": "+4/+3", "above_valence_band_eV": null, "below_conduction_band_eV": null}, {"charges": "+3/+2", "above_valence_band_eV": null, "below_conduction_band_eV": null}, {"charges": "+2/+1", "above_valence_band_eV": null, "below_conduction_band_eV": null}, {"charges": "+1/0", "above_valence_band_eV": null, "below_conduction_band_eV": null}], "formation_energy_with_fermi_level_at_valence_band_top_eV": {"+4": null, "+3": null, "+2": 3.57, "+1": 5.77, "0": null, "-3": 17.29}, "formation_energy_with_fermi_level_in_mid_gap_eV": 6.09, "growth_for_these_energies": {"chemical_potentials_from_elements_at_0_K_eV": {"Te": -2.39}, "in_equilibrium_with": ["solid Te₂O₅ from the Materials Project"]}, "unpaired_electrons": {"+4": 2, "+3": 1, "+2": 0, "+1": 1}}, "ground_state": {"method": "r²SCAN", "program": "our DFT code", "energy_above_hull_meV_per_atom": 0, "magnetic_order": "none"}, "notes_on_the_results": {"notes": ["Aligned by the mean electrostatic potential, HSE06's valence-band top lies 0.90 eV below r²SCAN's, and its conduction-band bottom 0.14 eV above r²SCAN's, whose gap is 1.90 eV with the supercell's settings. These values leave out spin–orbit coupling, which hardly changes the ground state's gap. Unless it is said below, a deep level stays put while those edges move, so its depth changes by that edge's shift.", "The formation energies and levels are from single points in our DFT code with r²SCAN, at the same k-point, on the structures that VASP relaxed: the perfect cell's and the defect's at charges of +4, +3, +2, +1, 0, −1, −2, −3, −4, −5 and −6. The elements' energies are our DFT code's too, as the chemical potentials are. The structures, the spins, the orbitals that decide which states count and the relaxation that follows a capture are VASP's. So are r²SCAN's own gap and band edges above.", "The level (+1/0) isn't given: a further electron may well be held like the one before it, but this method can't show how deeply.", "At a charge of −3, with one unpaired electron and 86% of the atoms' spin on three O, one O atom nearby moves 1.5 Å, and then has 2 O at 1.36 to 1.52 Å. At a charge of +1, with one unpaired electron and 78% of the atoms' spin on one Te and four O, one O atom nearby moves 1.7 Å, and then has 2 O at 1.35 to 1.51 Å, while one other O atom moves 1.7 Å, and 6 atoms have between them formed 4 O–O bonds of 1.35 to 1.52 Å. At a charge of +2, one O atom nearby moves 1.7 Å, and then has 2 O at 1.34 to 1.51 Å, while one other O atom moves 1.7 Å, and 6 atoms have between them formed 4 O–O bonds of 1.34 to 1.51 Å. At a charge of +3, with one unpaired electron and 84% of the atoms' spin on five O, one O atom nearby moves 1.7 Å, and then has 2 O at 1.35 to 1.47 Å, while one other O atom moves 1.6 Å, and 6 atoms have between them formed 4 O–O bonds of 1.35 to 1.47 Å. At a charge of +4, with two unpaired electrons and 90% of the atoms' spin on six O, one O atom nearby moves 1.7 Å, and then has 2 O at 1.32 to 1.41 Å, while one other O atom moves 1.6 Å, and 6 atoms have between them formed 4 O–O bonds of 1.32 to 1.41 Å.", "At a charge of −4 it or the atoms near it can rearrange, but the best such structure that was found misses being stable by 0.29 eV where it comes nearest: one O atom nearby moves 1.5 Å, and then has 2 O at 1.35 to 1.52 Å.", "By these energies the crystal can't form from O₂ at 1000 K and 1 bar (−1.10 eV for O), so the growth that needs the least of that gas is taken, whether or not it is the best.", "At a charge of −4 or above, the vacancy's holes can bond the anions around it in many ways. So further starting structures brought those anions together, or moved one towards the empty site. The most promising new structures, if any, were also relaxed in r²SCAN, and count where it finds them clearly lower. A still lower one isn't ruled out. Not every starting structure settled in the search for a distortion that traps an electron at a charge of +2, so a lower state at a charge of +1 may have been missed.", "These further numbers aren't settled. By r²SCAN's own states, at +4, +3, +2, +1, 0, −1, −2, −3, −4, −5 and −6, (+1/−3) lies 0.05 eV below the conduction-band bottom, and (+1/0) lies 0.52 eV inside the conduction band.", "Whether a charge more negative than 0 is stable isn't known, since that turns on an energy that this method can't give.", "These numbers aren't settled, and are only for information. The charges that came out stable are +4, +3, +2, +1 and −3. With the Fermi level at the valence-band top, the formation energy came out at 8.65 eV or less at a charge of 0, 11.74 eV at −1, 14.54 eV at −2, 20.51 eV at −4, 25.09 eV at −5 and 30.42 eV at −6. A bound isn't a run's energy, but that of the next charge with a weakly bound carrier added. Counted from the valence-band top, the runs put the level (+1/−3) at 2.88 eV.", "The size correction reaches 2.6 eV, so the energy at a charge of −3 is less sure. Each charge's spin was chosen at a k-point that splits degenerate levels, and in PBEsol unless another came close there, so a higher one may be the true one. Only the nearest neighbours are listed, so longer bonds may be left out. HSE06 often makes so wide a gap too narrow, by a few tenths of an eV or, in the widest, by over 2 eV, so levels may lie further from one edge or both than is given, and one just inside the true gap may be missed. The edges' error also passes into the formation energies of charged states, and of those with a shallow or localised carrier.", "At one or more charges, the potentials at the distant atoms, on which the correction for the supercell's size is aligned, disagree among themselves. So that correction is unusually uncertain there, and the values that it's likeliest to spoil aren't given."]}, "run_times": {"this_property": ["Our DFT code, r²SCAN single point, 13 runs: from 5 s (8 atoms, 100 k-points) to 94 s (63 atoms, 1 k-point, spin-polarised, charged cell) on 4 vCPUs, summing to 12 min.", "Our DFT code, HSE06 single point with band energies (8 atoms, 100 k-points, bands at 2 k-points): 22 s on 16 vCPUs (AMD EPYC).", "Our DFT code, r²SCAN single point with band energies (8 atoms, 6×6×6 k-mesh, bands at 4 k-points): 5 s on 4 vCPUs (AMD EPYC).", "Our DFT code, r²SCAN DFPT Γ-point phonons, permittivity and Born charges with their ground state (8 atoms, 196 k-points, further k-points of its own for the field's response): 22 s on 16 vCPUs (AMD EPYC).", "pydefect, finite-size charge corrections, 100 runs: 2 to 4 s each on 4 vCPUs, summing to 3.8 min.", "Its runs, timed or not, include those on the perfect crystal, and any on an element, but not those behind its hull of competing phases."]}}